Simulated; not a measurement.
{"formula": "NiNb2O6", "space_group": "P321", "property": "altermagnetism and spin splitting", "method": {"name": "r²SCAN+U (U = 2.4 eV on Ni)", "program": "dft", "known_error": "Its classing of a given order agreed with a second analysis for all 137 antiferromagnets in our tests, so it is as sure as the calculated order and structure."}, "notes": ["The remaining notes are on the crystal's structure and ground state.", "In our tests on oxides of divalent Mn or Ni, the gap in r²SCAN with a U was mostly too narrow, by up to 1.8 eV.", "r²SCAN+U can choose the wrong magnetic order, or give one to a crystal that really has none."], "values": {"is_altermagnet": false, "largest_spin_moment_within_a_sphere_μB": 1.69}, "structure": {"cell": {"a": 8.652, "c": 4.584}, "sites": [["Ni", "1a", 0, 0, 0], ["Ni", "2d", "1/3", "2/3", 0.4912], ["Nb", "3e", 0.6305, 0, 0], ["Nb", "3f", 0.2961, 0, 0.5], ["O", "6g", 0.1043, 0.5441, 0.7381], ["O", "6g", 0.1089, 0.881, 0.7632], ["O", "6g", 0.2115, 0.7794, 0.2563]], "relaxed_in": "r²SCAN+U (U = 2.4 eV on Ni)", "starting_structure": "a calculated one from the Alexandria database"}, "ground_state": {"method": "r²SCAN+U", "program": "dft", "energy_above_hull_meV_per_atom": 17, "magnetic_order": "antiferromagnetic"}, "notes_on_the_results": {"notes": ["In the calculated order, spins are opposed in all of the Ni1–Ni1 pairs at 4.58 Å and in all of the Ni2–Ni2 pairs at 4.58 Å. An element's sites are numbered as they come in the structure. The real crystal's pattern can be another.", "It isn't an altermagnet, since a translation takes one spin's atoms to the other's, which makes the two spins' bands the same at every k-point. None of the orders that were searched is one.", "The remaining notes are on the crystal's structure and ground state.", "The crystal lies 17 meV per atom above another structure of this formula, a measured one (COD 2002316) in space group Pbcn."]}}